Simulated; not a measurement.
{"formula": "MnGeSe3", "space_group": "P2_1/m", "property": "electric field gradients and quadrupole couplings", "method": {"name": "r²SCAN+rVV10", "program": "dft", "known_error": "In our tests on 74 crystals, none a known magnet or with a U, 83 quadrupole couplings lay typically 10% from the measured ones, but small ones can be far off, and in four salts with nearly degenerate d orbitals Fe's Mössbauer splittings were mostly 1.6 to 3 times too large."}, "notes": ["The gradients are for atoms at rest. Vzz is the tensor's principal value of largest size. A coupling is the size of eQVzz/h, for the isotope's tabulated quadrupole moment Q (Stone, IAEA, INDC(NDS)-0833, 2021). A site's number counts its element's sites in the structure's order.", "The gradients are those of the magnetic state, whose order, uneven filling of the orbitals or slight distortion can give a site a gradient or an asymmetry that the structure's symmetry forbids. Where it makes a site's atoms differ, the largest is given. An NQR line leaves out the hyperfine field of that order, which would split it.", "The remaining notes are on the crystal's structure and ground state.", "Without a U, r²SCAN+rVV10 can turn an insulating sulfide or selenide with moments into a metal, as r²SCAN did GaV₄S₈ in our tests, though most such metals had no gap in HSE06 either.", "r²SCAN+rVV10 can give a metal moments that are too large, or that the real one lacks, and can choose the wrong order."], "caution": "Some of these results are doubtful; see the notes after them.", "structure": {"cell": {"a": 6.471, "b": 3.654, "c": 9.207, "beta": 89.86}, "sites": [["Mn", "2e", 0.0768, 0.25, 0.3262], ["Ge", "2e", 0.425, 0.25, 0.6979], ["Se", "2e", 0.0823, 0.25, 0.825], ["Se", "2e", 0.3978, 0.25, 0.1648], ["Se", "2e", 0.7719, 0.25, 0.5097]], "relaxed_in": "r²SCAN+rVV10", "starting_structure": "a calculated one from the Alexandria database"}, "values": {"sites": {"Mn": {"Vzz_1e21_V_per_m2": 0.39, "asymmetry": 0.2, "Vzz_axis": "towards a neighbouring Se", "isotope": "55Mn", "quadrupole_coupling_size_MHz": 3.1, "highest_NQR_line_MHz": 0.923}, "Ge": {"Vzz_1e21_V_per_m2": -1.51, "asymmetry": 0.39, "isotope": "73Ge", "quadrupole_coupling_size_MHz": 7.15, "highest_NQR_line_MHz": 1.18}, "Se1": {"Vzz_1e21_V_per_m2": 10.9, "asymmetry": 0.51}, "Se2": {"Vzz_1e21_V_per_m2": -12.2, "asymmetry": 0.1}, "Se3": {"Vzz_1e21_V_per_m2": -4.58, "asymmetry": 0.85}}}, "ground_state": {"method": "r²SCAN+rVV10", "program": "dft", "energy_above_hull_meV_per_atom": 63, "magnetic_order": "ferromagnetic"}, "notes_on_the_results": {"notes": ["At Mn, a coarser mesh of k-points changes the gradient by 5%.", "By Löwdin's projections, Mn's d orbitals hold 5.41 electrons, and dxy + dx²−y² − (dxz + dyz)/2 − dz² is −0.01, with z along the axis of Vzz. These counts move charge from anions to cations, so they compare only between sites with like neighbours, and to about 0.03 electron. A positive imbalance makes Vzz more positive, but uneven p orbitals, which aren't counted, often outweigh it.", "At Ge, Se1, Se2 and Se3, a coarser mesh of k-points may change the gradient by up to a quarter, or by 0.04 × 10²¹ V/m² where it is small.", "Where the asymmetry is near 1, Vzz's sign and axis say little."]}, "run_times": {"this_property": ["r²SCAN+rVV10 single point with electric field gradients, 2 runs (10 atoms, spin-polarised): 96 s (840 k-points) and 2.8 min (1,728 k-points) on 16 vCPUs (AMD EPYC).", "r²SCAN+rVV10 single point (10 atoms, 512 k-points, spin-polarised): 70 s on 16 vCPUs (AMD EPYC).", "Together these used 90 vCPU-minutes."]}}